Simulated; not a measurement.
{"formula": "CuMgMn4O8", "space_group": "P1", "property": "relaxed structure and formation energy", "method": {"name": "r²SCAN+U (U = 1.7 eV on Mn)", "program": "dft", "known_error": "On oxides and halides with a U in our tests, it missed measured formation enthalpies by 0.03 eV per atom and volumes by 1% on average. Its competing phases and elements may have used any of our builds. Put on one zero, their energies agreed within 0.13 meV per atom in nine of ten, but about one magnetic run in fifty ended in another state."}, "notes": ["The hull is built from a list of measured and predicted phases of these elements, in the same method. Most of those were relaxed by a learned potential and then loosely by DFT, which in a few left the potential's cell as it was.", "The energies of the metals with a U, and of O₂, F₂ and Cl₂, each have a shift that is fitted to measured formation enthalpies.", "A label such as Mn1 counts that element's sites, in the structure's order.", "The formation energy is relative to fcc Cu, hcp Mg, Mn's fitted energy and O₂'s fitted energy.", "r²SCAN binds monovalent Cu in oxides too weakly against divalent Cu and the metal, by about 0.1 eV for each Cu atom in our test against measurement. So it makes Cu₂O unstable against CuO and Cu, though the real one is stable.", "r²SCAN+U can choose the wrong magnetic order, or give one to a crystal that really has none.", "With a U, an order of the d orbitals can distort a crystal far more than it really does."], "caution": "Some of these results are doubtful; see the notes after them.", "structure": {"cell": {"a": 5.763, "b": 5.767, "c": 6.073, "alpha": 118.2, "beta": 117.16, "gamma": 90.84}, "sites": [["Cu", "1a", 0, 0, 0], ["Mg", "1a", 0.608, 0.363, 0.2258], ["Mn", "1a", 0.3888, 0.6358, 0.7724], ["Mn", "1a", 0.5002, 0.9996, 0.5], ["Mn", "1a", 0.9979, 0.9997, 0.4997], ["Mn", "1a", 0.9997, 0.4976, 0.9997], ["O", "1a", 0.2106, 0.2489, 0.985], ["O", "1a", 0.2469, 0.7738, 0.4957], ["O", "1a", 0.2585, 0.2225, 0.5099], ["O", "1a", 0.2706, 0.7827, 0.0725], ["O", "1a", 0.7265, 0.2183, 0.93], ["O", "1a", 0.7365, 0.7702, 0.4819], ["O", "1a", 0.7481, 0.2255, 0.4967], ["O", "1a", 0.7925, 0.7516, 0.0166]], "relaxed_in": "r²SCAN+U (U = 1.7 eV on Mn)", "before_relaxation": {"source": "a calculated one from the Materials Project", "space_group": "Cm", "cell": {"a": 10.855, "b": 5.889, "c": 5.883, "beta": 122.37}, "sites": [["Cu", "2a", 0, 0, 0], ["Mg", "2a", 0.3801, 0, 0.6293], ["Mn", "2a", 0.0008, 0, 0.5053], ["Mn", "2a", 0.6209, 0, 0.3762], ["Mn", "4b", 0.2509, 0.2484, 0.0019], ["O", "2a", 0.2474, 0, 0.2232], ["O", "2a", 0.2503, 0, 0.7755], ["O", "2a", 0.7532, 0, 0.2262], ["O", "2a", 0.7588, 0, 0.7848], ["O", "4b", 0.0118, 0.2288, 0.7559], ["O", "4b", 0.4902, 0.2753, 0.2476]]}}, "values": {"formation_energy_eV_per_atom": -1.967, "energy_above_hull_meV_per_atom": 42, "band_gap_eV": 0.33, "gap_is_direct": false, "least_direct_gap_eV": 0.63, "density_g_per_cm3": 4.78, "volume_Å3_per_atom": 10.81, "magnetic_order": "ferrimagnetic", "kind_of_order_is_decided_in_this_method": true, "net_moment_μB_per_formula_unit": 7.0, "dimensions_of_bonding": 3, "is_polar": true, "nearest_neighbours_Å": {"Mn–O": 1.89, "Cu–O": 1.92, "Mg–O": 1.95}, "neighbours": {"Cu": "6 O (4 at 1.92 to 2.05 and 2 at 2.33 to 2.37 Å) [CuO₆ octahedron, uneven bonds, angles 76 to 104°]", "Mg": "4 O at 1.95 to 2.03 Å [MgO₄ tetrahedron, angles 104 to 113°]", "Mn1": "4 O at 1.98 to 2.05 Å [MnO₄ tetrahedron, angles 104 to 114°]", "Mn2": "6 O at 1.91 to 1.96 Å [MnO₆ octahedron, angles 83 to 96°]", "Mn3 and Mn4": "6 O (4 at 1.89 to 1.99 and 2 at 2.21 to 2.29 Å) [MnO₆ octahedron, uneven bonds, angles 77 to 102°]", "O1": "2 Mn at 1.89 and 2.21 Å, 1 Cu at 1.93 Å and 1 Mg at 1.95 Å", "O2": "4 Mn at 1.92 to 2.26 Å", "O3": "3 Mn (1 at 1.91, 1 at 1.92 and 1 at 2.01 Å) and 1 Cu at 2.33 Å", "O4": "3 Mn (1 at 1.95, 1 at 1.99 and 1 at 2.05 Å) and 1 Cu at 2.04 Å", "O5": "2 Mn at 1.96 and 1.98 Å, 1 Mg at 2.03 Å and 1 Cu at 2.05 Å", "O6": "2 Mn at 1.92 Å, 1 Mg at 1.98 Å and 1 Cu at 2.37 Å", "O7": "3 Mn (1 at 1.93, 1 at 1.96 and 1 at 2.29 Å) and 1 Mg at 2.01 Å", "O8": "3 Mn (1 at 1.90, 1 at 1.98 and 1 at 2.21 Å) and 1 Cu at 1.92 Å"}, "shortest_distances_of_other_pairs_Å": {"Mn–Mn": 2.87, "Cu–Mn": 2.87, "Cu–Mg": 3.35, "Mg–Mn": 3.37}, "lowest_mixture_of_other_formulas": [{"formula": "MgMn2O4", "space_group": "I4_1/amd", "share_of_atoms": 0.5, "formation_energy_eV_per_atom": -2.335, "structure_is_from": "the Materials Project"}, {"formula": "Mn2O3", "space_group": "Pbca", "share_of_atoms": 0.357, "formation_energy_eV_per_atom": -2.018, "structure_is_from": "the Materials Project"}, {"formula": "CuO", "space_group": "C2/c", "share_of_atoms": 0.143, "formation_energy_eV_per_atom": -0.845, "structure_is_from": "the Materials Project"}], "energy_above_that_mixture_meV_per_atom": 42}, "notes_on_the_results": {"notes": ["DFT reaches this structure both by itself and after a learned potential has taken the relaxation's first steps. No distortion of lower symmetry was looked for, except any that an order of spins or orbitals brings, so the crystal may be unstable against one.", "The crystal's relaxation began in space group Cm with 14 atoms in the primitive cell, and didn't keep that symmetry.", "Through its 6 O, Cu shares edges with 6 Mn, and corners with 3 Mg and 3 Mn. Through its 4 O, Mg shares corners with 3 Cu and 9 Mn. Through its 4 O, Mn1 shares corners with 3 Cu and 9 Mn (Mn–O–Mn 114 to 128°). Through their 6 O, Mn2 to Mn4 each share edges with 2 Cu and 4 Mn, and corners with 3 Mg and 3 Mn (Mn–O–Mn 114 to 128°).", "Another structure of this formula, one from the Materials Project in space group Cm, lies 14 meV per atom above the crystal.", "Against the structure on which the magnetic orders were first compared, the lowest one's relaxation strains the crystal by up to 1.3% and shifts atoms by up to 0.15 Å.", "Occupations of the d shells' natural orbitals, out of 1 for each spin, with U = 1.7 eV on Mn: Mn4, majority 1.00 × 2, 0.99, 0.98, 0.49 and minority 0.25, 0.14, 0.08 × 2, 0.04; Mn1, majority 0.99 × 2, 0.98, 0.97 × 2 and minority 0.09, 0.08, 0.07, 0.04, 0.03; Mn3, majority 1.00 × 2, 0.99, 0.98, 0.44 and minority 0.26, 0.16, 0.08 × 2, 0.07; Mn2, majority 0.99 × 3, 0.53, 0.52 and minority 0.30, 0.29, 0.13, 0.12, 0.10.", "The electrons with a U may settle in several states, and this is the lowest that a search found in this cell. The orbitals with a U have less symmetry than the starting structure, and the atoms were free to follow.", "The band gap is indirect, from a point near k = (0.16, 0.11, −0.16) to the zone-boundary point k = (0, 0, 0.5). Both edges of the gap belong to the majority spin. The least direct gap within one spin lies at the zone-boundary point k = (0.5, 0.5, −0.5). Here k is in the reciprocal axes of the conventional cell.", "The crystal has moments on Cu, which has no U, and in our tests on such compounds the gap in r²SCAN+U was typically a third of HSE06's."]}, "run_times": {"relaxation_and_ground_state": ["The learned potential PET-OMat, first guess at the structure, which DFT may not use (14 atoms): 12 s on 4 vCPUs (AMD EPYC).", "r²SCAN+U single point, 12 runs (14 atoms, spin-polarised): from 17 s (36 k-points, light settings) to 41 s (4×4×4 k-mesh) on 4 vCPUs (AMD EPYC), summing to 5.8 min.", "r²SCAN+U single point, 97 runs (spin-polarised): from 11 s (14 atoms, 180 k-points, light settings) to 59 s (14 atoms, 576 k-points) on 16 vCPUs, summing to 38 min.", "r²SCAN+U search for the lowest filling of the orbitals, 4 runs (14 atoms, spin-polarised, light settings): from 26 s (3×3×3 k-mesh) to 2.1 min (16 k-points) on 4 vCPUs (AMD EPYC), summing to 5.1 min.", "r²SCAN+U relaxation, 14 runs (spin-polarised): from 28 s (14 atoms, 120 k-points, 7 steps) to 95 s (14 atoms, 648 k-points, 2 steps) on 16 vCPUs (AMD EPYC), summing to 12 min.", "r²SCAN+U single point with band energies, 3 runs (14 atoms, 294 k-points, spin-polarised): from 21 s (bands at 30 k-points) to 48 s (bands at 457 k-points) on 16 vCPUs (AMD EPYC), summing to 1.8 min.", "Together these used 15 vCPU-hours."]}}